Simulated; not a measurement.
{"formula": "Mg5Ag6Au", "space_group": "Immm", "property": "Bader charges", "method": {"name": "r²SCAN, with Bader's analysis of the density", "program": "our DFT code", "known_error": "In our tests on over 100 crystals, our DFT code's and VASP's mean charges of an element differed by 0.01 e in the median, and by about 0.3 e at most, in perchlorates, where our DFT code's match a calculation with all the electrons."}, "notes": ["Sites are numbered by element in the order of the structure's list, and are given only where an element's atoms differ by 0.05 e or more.", "A Bader charge is not an oxidation state: in a salt it's usually smaller, and in an alloy it also counts how the atoms share the space.", "Our own script averages the atoms' charges, and gives any maximum of the density on a bond between two like atoms of a non-metal or metalloid to those atoms.", "Electrons between the atoms, as in an electride, count as an atom's unless the density has a maximum there.", "The values leave out spin–orbit coupling."], "values": {"mean_charges_e": {"Mg": 1.56, "Ag": -1.16, "Au": -0.85}, "charges_of_unlike_sites_e": {"Ag1": -1.0, "Ag2": -1.24}, "mean_basin_volumes_Å3": {"Mg": 6.2, "Ag": 26.3, "Au": 23.9}}, "structure": {"cell": {"a": 4.517, "b": 6.96, "c": 13.526}, "sites": [["Mg", "2a", 0, 0, 0], ["Mg", "4i", 0, 0, 0.3425], ["Mg", "4j", 0.5, 0, 0.1709], ["Ag", "4h", 0, 0.2642, 0.5], ["Ag", "8l", 0, 0.2434, 0.168], ["Au", "2d", 0.5, 0, 0.5]], "relaxed_in": "r²SCAN", "starting_structure": "a calculated one from the Alexandria database"}, "ground_state": {"method": "r²SCAN", "program": "our DFT code", "energy_above_hull_meV_per_atom": 56, "magnetic_order": "none"}, "run_times": {"this_property": ["Our DFT code, r²SCAN single point with Bader charges (12 atoms, 432 k-points): 12 s on 16 vCPUs (Intel Xeon)."]}}